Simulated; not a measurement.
{"formula": "NdTeCl", "space_group": "P4/nmm", "property": "infrared spectrum", "method": {"name": "r²SCAN+rVV10, from the harmonic vibrations at Γ and the Born charges, with the response to a field in r²SCAN", "program": "our DFT code", "known_error": "In our tests of r²SCAN on 200 measured infrared and Raman lines of 41 crystals, half of the frequencies were within 1.6% and nine in ten within 7%, soft ones worst, but no intensity was compared with a measurement; none of those tests used our PAW files with 4f in the core."}, "notes": ["By symmetry, the optical modes are 2A1g + B1g + 3Eg, seen in Raman spectra alone; and 2A2u + 2Eu, seen in infrared spectra alone.", "Only a few kinds of bond are examined in naming a mode's motion, so it may also stretch others.", "The lines are at their harmonic, transverse frequencies. Stability away from Γ wasn't calculated. Intensities are areas, averaged over directions and for a mole of the formula as it's written. A relative one has the largest as 100, and is null where symmetry forbids the line. Brackets give the direction of the field that is absorbed. Only the main shares of the kinetic energy are given.", "The values leave out spin–orbit coupling.", "The remaining notes are on the crystal's structure and ground state.", "Nd is calculated as trivalent, with its 4f electrons held in the core, so their moment and levels are left out. Its PAW file is pslibrary's, regenerated with an added f projector that was set by agreement with VASP.", "With spin–orbit coupling a gap in r²SCAN+rVV10 is usually too narrow, so it needn't be nearer the real one than the gap without.", "The ground state's values with spin–orbit coupling are our DFT code's without it, plus the changes that VASP finds in r²SCAN, since our DFT code can't add it with our PAW files that hold 4f electrons in the core."], "caution": "The crystal's structure or ground state is in some doubt; see the notes after the results.", "structure": {"origin_choice": 2, "cell": {"a": 4.453, "c": 8.188}, "sites": [["Nd", "2c", 0.25, 0.25, 0.2393], ["Te", "2c", 0.25, 0.25, 0.6357], ["Cl", "2a", 0.75, 0.25, 0]], "relaxed_in": "r²SCAN+rVV10", "starting_structure": "a calculated one from the Materials Project"}, "values": {"infrared_active_lines": 4, "strongest_line_cm-1": 149, "its_intensity_km_per_mol": 296, "total_intensity_km_per_mol": 729, "highest_polar_longitudinal_frequency_cm-1": 249, "lines": [{"frequency_cm-1": 67, "symmetry": "Eg", "relative_intensity": null, "raman_active": true, "kinetic_energy": "Nd 69%, Te 30%"}, {"frequency_cm-1": 99, "symmetry": "Eu (⊥ c)", "relative_intensity": 55, "raman_active": false, "kinetic_energy": "Te 58%, Nd 27%"}, {"frequency_cm-1": 114, "symmetry": "Eg", "relative_intensity": null, "raman_active": true, "kinetic_energy": "Te 70%, Nd 30%"}, {"frequency_cm-1": 120, "symmetry": "A1g", "relative_intensity": null, "raman_active": true, "kinetic_energy": "Te 93%"}, {"frequency_cm-1": 135, "symmetry": "A2u (∥ c)", "relative_intensity": 35, "raman_active": false, "kinetic_energy": "Te 52%, Nd 48%"}, {"frequency_cm-1": 143, "symmetry": "A1g", "relative_intensity": null, "raman_active": true, "kinetic_energy": "Nd 93%"}, {"frequency_cm-1": 149, "symmetry": "Eu (⊥ c)", "relative_intensity": 100, "raman_active": false, "kinetic_energy": "Cl 73%, Nd 26%", "motion": "stretches Nd–Cl"}, {"frequency_cm-1": 159, "symmetry": "B1g", "relative_intensity": null, "raman_active": true, "kinetic_energy": "Cl 100%", "motion": "stretches Nd–Cl"}, {"frequency_cm-1": 209, "symmetry": "A2u (∥ c)", "relative_intensity": 57, "raman_active": false, "kinetic_energy": "Cl 88%", "motion": "stretches Nd–Cl"}, {"frequency_cm-1": 259, "symmetry": "Eg", "relative_intensity": null, "raman_active": true, "kinetic_energy": "Cl 99%", "motion": "stretches Nd–Cl"}]}, "ground_state": {"method": "r²SCAN+rVV10", "program": "our DFT code", "energy_above_hull_meV_per_atom": 0, "magnetic_order_without_4f_moments": "none"}, "notes_on_the_results": {"notes": ["The Born charges, as means over directions and each element's atoms, are 4.07 for Nd, −2.39 for Te and −1.68 for Cl. A line's dipole needn't follow from the mean Born charges, since their principal values run from −2.85 to −1.45 for Te and from −2.39 to −1.33 for Cl.", "The remaining notes are on the crystal's structure and ground state.", "The ground state's band edges weren't searched for again with spin–orbit coupling, so its gap with that may be too wide.", "At its size, the gap in r²SCAN+rVV10 is typically 20 to 40% too narrow, by our tests, and can be under half the real one."]}, "run_times": {"this_property": ["Our DFT code, r²SCAN+rVV10 finite-difference Γ-point phonons with their ground state (6 atoms, 216 k-points): 67 s on 16 vCPUs (AMD EPYC).", "Our DFT code, r²SCAN DFPT permittivity and Born charges with their ground state (6 atoms, 216 k-points, 288-point k-mesh for the field's response in a reduced basis, 1,440-point k-mesh for the sum of the electric susceptibility): 92 s on 16 vCPUs (AMD EPYC).", "Together these used 42 vCPU-minutes."]}}